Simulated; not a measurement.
{"formula": "Mg2CdO3", "space_group": "Cc", "property": "spin–orbit splittings at the band edges", "method": {"name": "r²SCAN with spin–orbit coupling", "program": "dft", "known_error": "In our tests on 11 semiconductors with no atom heavier than tellurium, r²SCAN's split-off energies were typically 5% under the measured ones (in Carrier and Wei, arXiv:cond-mat/0403409), while its gaps are usually too narrow, and its spin splittings have had only one test against measurement (Sakano et al., arXiv:1205.3005)."}, "notes": ["The bands, and so the gap, were made self-consistent with spin–orbit coupling, with no atom moved.", "Coordinates of k are in the reciprocal axes of the conventional cell.", "The remaining notes are on the crystal's structure and ground state.", "The gap of an oxide of Zn, Cd, In or tetravalent Sn in r²SCAN is often half the real one."], "caution": "The crystal's structure or ground state is in some doubt; see the notes after the results.", "values": {"r²SCAN_gap_without_the_coupling_eV": 2.24, "r²SCAN_gap_with_the_coupling_eV": 2.23, "valence_top_at": "near k = (0, 0.83, 0)", "conduction_bottom_at": "Γ", "valence_spin_splitting_meV": 4, "valence_spin_splitting_coefficient_α_eV_Å": "under 0.05", "conduction_spin_splitting_meV": 0, "conduction_spin_splitting_coefficient_α_eV_Å": "under 0.05"}, "structure": {"cell": {"a": 5.773, "b": 10.069, "c": 5.73, "beta": 108.78}, "sites": [["Mg", "4a", 0, 0.0827, 0], ["Mg", "4a", 0.0006, 0.2448, 0.4994], ["Cd", "4a", 0.0028, 0.4135, 0.0071], ["O", "4a", 0.3568, 0.0992, 0.1043], ["O", "4a", 0.362, 0.2666, 0.6335], ["O", "4a", 0.4041, 0.4187, 0.1359]], "relaxed_in": "r²SCAN", "starting_structure": "a calculated one from the Alexandria database"}, "ground_state": {"method": "r²SCAN", "program": "dft", "energy_above_hull_meV_per_atom": 126, "magnetic_order": "none"}, "notes_on_the_results": {"notes": ["Without the coupling, neither edge is a threefold level that lies clear of the other bands, so no split-off energy is given.", "Spins at the valence edge: the band's two branches lie 3.8 meV apart. The edge lies 0.104 Å⁻¹ from the zone-boundary point k = (0, 1, 0), where time reversal makes them meet, and 2.3 meV higher than the band there. Near that point they have no splitting that is linear in k, or one with a coefficient under 0.05 eV Å. The fit gives about 0.021, which is too small to be resolved here.", "Spins at the conduction edge: the band's two branches lie within 1 meV of each other. Near Γ they have no splitting that is linear in k, or one with a coefficient under 0.05 eV Å.", "The remaining notes are on the crystal's structure and ground state.", "Another structure of this formula, one from OQMD in space group P-3m1, lies 72 meV per atom below the crystal."]}, "run_times": {"this_property": ["r²SCAN+SOC single point with band energies (12 atoms, 4×4×4 k-mesh, with a search for the band edges over many further k-points): 22 s on 16 vCPUs (AMD EPYC)."]}}